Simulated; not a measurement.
{"formula": "AgMg2InSe4", "space_group": "I-42m", "property": "vacancy", "of": {"defect": "Ag vacancy", "charge": 0}, "method": {"name": "r²SCAN+rVV10 supercell, relaxed in a fixed cell", "program": "dft", "known_error": "In 25 pure metals the vacancy's energy was 0.3 eV from the measured one on average and up to 1.1 eV off, and five vacancies other than O's in compounds with a gap were 0.2 to 1.1 eV too low; no alloy or metallic compound was checked, and of magnetic compounds only two oxides, whose O vacancies were 0.3 and 0.9 eV too high."}, "notes": ["It is in a supercell of 64 atoms that repeats every 12.1 Å.", "In the compound the chemical potential of Ag is at most its element's, and wherever it is lower, the vacancy costs less by as much.", "This functional tends to spread holes that may really be localised, with a distortion and a deep level, and no starting structure was made to localise a single one.", "Only the neutral defect was calculated, though in a crystal with a gap a charged one may cost less.", "The remaining notes are on the crystal's structure and ground state.", "r²SCAN+rVV10 puts Cu's and Ag's filled d levels too high, so such a compound's gap is typically 0.6 to 1.1 eV too narrow, and can close."], "values": {"formation_energy_with_its_atom_put_in_its_element_eV": 1.41, "the_same_with_no_atom_moved_eV": 1.63, "element_as": "fcc Ag (space group Fm-3m)", "change_of_net_moment_muB": null}, "structure": {"cell": {"a": 6.051, "c": 11.708}, "sites": [["Ag", "2a", 0, 0, 0], ["Mg", "4d", 0, 0.5, 0.25], ["In", "2b", 0, 0, 0.5], ["Se", "8i", 0.2457, 0.2457, 0.371]], "relaxed_in": "r²SCAN+rVV10", "starting_structure": "a calculated one from the Alexandria database"}, "ground_state": {"method": "r²SCAN+rVV10", "program": "dft", "energy_above_hull_meV_per_atom": 17, "magnetic_order": "none"}, "notes_on_the_results": {"notes": ["Relaxing moves the nearest atoms: 4 Se by 0.18 Å inwards.", "It has no moment in this cell, where both spins share an odd number of electrons equally, though a lone vacancy would have at least one unpaired. The crystal's gap in r²SCAN+rVV10 is 1.69 eV, and the vacancy leaves 1.0 holes in the valence band or near it. Electrons or holes crowd the band of so small a cell, and an estimate of that, 0.05 eV, has been taken off the energy.", "A learned potential (PET-OMat) gave DFT its first guess, and found no other low minimum by pushing the atoms around this vacancy."]}, "run_times": {"this_property": ["The learned potential PET-OMat, relaxations of a supercell with a vacancy (63 atoms, 1 defect position): 20 s on 16 vCPUs (Intel Xeon).", "r²SCAN+rVV10 relaxation in a fixed cell, 2 runs (9 k-points, 4 steps): 32 s (64 atoms) and 36 s (63 atoms) on 16 vCPUs (Intel Xeon).", "r²SCAN+rVV10 single point, 4 runs (63 atoms): from 21 s (9 k-points) to 64 s (9 k-points, spin-polarised) on 16 vCPUs (Intel Xeon), summing to 2.8 min.", "r²SCAN+rVV10 single point, 2 runs (8 atoms): 10 s (128 k-points) and 13 s (72 k-points) on 4 vCPUs (Intel Xeon).", "Together these used 69 vCPU-minutes.", "Its runs, timed or not, include those on the perfect crystal, but not any shared ones behind its element's energy."]}}